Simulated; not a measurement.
{"material": "amorphous Zr₁O₁.₇₁N₀.₁₉ on monolayer MoS₂", "family": "amorphous insulators on monolayer channels", "design": {"channel": "MoS2", "host": "Zr", "guest": null, "share": 0.3, "nitrogen": 0.1}, "what": "one periodic stack of amorphous Zr₁O₁.₇₁N₀.₁₉ and monolayer MoS₂, with two interfaces", "formula": "Mo12Zr38H8N8O68S24", "method": "A stack is periodic, with one perfect trigonal prismatic sheet of 12 formula units between the two faces of a film of the insulator. The film was melted and quenched alone by the learned potential PET-MAD, with every mass set to 25 u, and four hydrogens on each face, which extra anions balance (two H₂O in an oxide). Restraints kept it within 21 Å, the anions apart, and each hydrogen on an anion near its face. That potential, with D3's dispersion, laid the sheet on the film and set the stack's height. Then r²SCAN+rVV10 relaxed its atoms for up to about eight steps at Γ, and r²SCAN at one other k-point lined up the sheet and the film's middle by the potentials at their atoms. The insulator's edges are medians over 6 cells of the glass alone, which PET-MAD quenched and r²SCAN relaxed. They are from PBE0 with 1/ε∞ of exact exchange, in one snapshot of PET-MAD's zero-point and 300 K vibrations. The sheet is cut from the 2H crystal, as r²SCAN+rVV10 relaxes that. Its edges are the free sheet's in HSE06, each moved as spin–orbit coupling moves r²SCAN's. The code is our DFT code, but for the crystal, the spin–orbit shifts and the glass's ε∞, which are VASP's.", "check_against_measurements": {"summary": "This method failed its check, against 20 barriers for holes by photoemission on MoS₂ and WS₂ of one or more layers. A change of insulator was 1.31 eV off (root mean square), where 0.5 was allowed and predicting no change gives 1.28. The values were 1.0 eV off, and the worst, one each of TiO₂ and ZnO, 2.5 eV. Three changes of channel on silica were 0.95 eV off, against 0.57. Six conduction edges by internal photoemission were from 0.4 eV too low to 1.4 eV too high. These figures are from before hydrogen was tethered to the anions in the melt. The channel's gap, which the barrier for electrons subtracts, is unchecked, as are the density, the permittivity and the bonds.", "properties": {}}, "caveats": ["The barriers rest on the dipoles of the film's faces, which the potential and the assumed amount of hydrogen set, and the standard errors leave that out. The potential feels no long-range field, and nothing keeps a film unpolarised. So a stack's barriers are for the film's middle, between faces whose own can differ by 2 eV. An insulator that is grown on a sheet may meet it quite differently, and its screening of the sheet's gap isn't included.", "A stack has a gap if r²SCAN gives it over 0.3 eV at its one k-point. The others are averaged in, and the mean is unsound if they are the majority.", "By our own rule, a cell is partly crystallised if its cations' strongest Bragg peak is over half a perfect crystal's. Glassy ones have 0.15 to 0.4 of it, and some lie between.", "The hybrid's gaps of these glasses can miss those of real films by about 2 eV either way. Silica's is 9.9 eV against a measured 8.9 (Afanas'ev and Stesmans, 2000).", "The quick quench leaves defects in some films, such as molecules of water, or silicon with under four anions."], "against_photoemission": "This very pair wasn't compared. In the check's ZrO₂ on monolayer MoS₂, the barrier for holes is 1.51 eV below one group's measured value. In the check's ZrO₂ on multilayer MoS₂, the barrier for holes is 0.23 eV above one group's measured value. Those two groups' measurements conflict by about 1.7 eV, once the calculated change with thickness is allowed for. Nitrogen moves the valence edge, and this design may miss by another amount.", "this_stack": {"electron_barrier_ev": 1.358, "hole_barrier_ev": 1.291, "r2scan_gap_at_one_k_point_ev": 2.028}, "mean_of_all_stacks": {"electron_barrier_ev": 1.592, "hole_barrier_ev": 1.056, "percent_with_a_gap": 100.0}, "partly_crystallised": false, "strongest_bragg_peak_of_the_cations": 0.234, "closest_pair_across_without_hydrogen": {"atoms": "S–O", "angstrom": 2.96}, "hydrogens_on_no_anion": 0, "quench_ps": 14.4, "structure_from_learned_potential": {"lattice_angstrom": [[11.0, 0.0, 0.0], [-5.5, 9.526, 0.0], [0.0, 0.0, 25.466]], "sites_fractional": [["Mo", 0.1495, 0.6589, 0.0532], ["S", 0.8172, 0.3257, 0.9919], ["S", 0.8163, 0.3257, 0.114], ["Mo", 0.3165, 0.9936, 0.0536], ["S", 0.9836, 0.6593, 0.9921], ["S", 0.9828, 0.6589, 0.1142], ["Mo", 0.1495, 0.1581, 0.0531], ["S", 0.8163, 0.825, 0.9924], ["S", 0.8155, 0.8251, 0.1139], ["Mo", 0.3139, 0.4896, 0.0524], ["S", 0.9838, 0.1595, 0.9923], ["S", 0.9831, 0.1585, 0.1142], ["Mo", 0.4833, 0.8269, 0.0526], ["S", 0.1476, 0.491, 0.9921], ["S", 0.1497, 0.4918, 0.1142], ["Mo", 0.4837, 0.3255, 0.0529], ["S", 0.15, 0.9921, 0.9922], ["S", 0.1494, 0.9925, 0.1144], ["Mo", 0.6499, 0.658, 0.0522], ["S", 0.3162, 0.3238, 0.9918], ["S", 0.3168, 0.3255, 0.1138], ["Mo", 0.8169, 0.9924, 0.0529], ["S", 0.4802, 0.658, 0.9916], ["S", 0.4817, 0.6574, 0.1123], ["Mo", 0.6503, 0.1592, 0.0527], ["S", 0.3163, 0.8283, 0.993], ["S", 0.3171, 0.8264, 0.1142], ["Mo", 0.8166, 0.4921, 0.0529], ["S", 0.4831, 0.1589, 0.992], ["S", 0.4845, 0.1602, 0.1142], ["Mo", 0.9833, 0.8257, 0.0532], ["S", 0.6503, 0.4914, 0.9915], ["S", 0.6502, 0.4928, 0.1137], ["Mo", 0.9826, 0.3247, 0.0533], ["S", 0.6508, 0.9927, 0.9915], ["S", 0.6503, 0.9931, 0.1136], ["O", 0.3773, 0.9397, 0.6389], ["O", 0.0245, 0.6039, 0.3629], ["O", 0.4261, 0.666, 0.7853], ["O", 0.7051, 0.9654, 0.7772], ["O", 0.4794, 0.341, 0.3709], ["Zr", 0.4609, 0.8377, 0.3947], ["Zr", 0.9072, 0.443, 0.4217], ["Zr", 0.9067, 0.2537, 0.6617], ["N", 0.2684, 0.8258, 0.7651], ["O", 0.9001, 0.2435, 0.5727], ["Zr", 0.7415, 0.8817, 0.7143], ["O", 0.3229, 0.4958, 0.3921], ["O", 0.935, 0.0976, 0.3686], ["O", 0.6718, 0.9299, 0.5658], ["O", 0.7839, 0.8365, 0.4965], ["Zr", 0.9483, 0.4558, 0.5638], ["O", 0.445, 0.2215, 0.6824], ["Zr", 0.2616, 0.2507, 0.6918], ["O", 0.0535, 0.4653, 0.487], ["O", 0.8238, 0.2761, 0.7262], ["Zr", 0.6412, 0.5374, 0.6224], ["O", 0.9648, 0.4591, 0.6394], ["Zr", 0.4016, 0.6349, 0.8657], ["O", 0.1954, 0.9887, 0.3478], ["O", 0.3407, 0.5673, 0.4931], ["Zr", 0.1874, 0.3671, 0.4514], ["O", 0.81, 0.3124, 0.3605], ["O", 0.7903, 0.0863, 0.2749], ["O", 0.3692, 0.7365, 0.3297], ["Zr", 0.0283, 0.974, 0.7911], ["O", 0.0132, 0.0052, 0.5656], ["O", 0.621, 0.6571, 0.3354], ["O", 0.8316, 0.7306, 0.6009], ["O", 0.2336, 0.3016, 0.526], ["Zr", 0.1754, 0.0901, 0.5038], ["Zr", 0.5695, 0.0877, 0.4746], ["Zr", 0.5283, 0.5363, 0.3935], ["O", 0.9259, 0.8601, 0.3903], ["Zr", 0.065, 0.7867, 0.4053], ["O", 0.9444, 0.9126, 0.7008], ["O", 0.6371, 0.1638, 0.6457], ["O", 0.7143, 0.4703, 0.6804], ["O", 0.7907, 0.0311, 0.657], ["O", 0.2581, 0.6792, 0.8903], ["Zr", 0.4271, 0.1389, 0.6059], ["N", 0.5636, 0.7903, 0.2303], ["O", 0.0915, 0.4832, 0.7847], ["O", 0.2123, 0.0668, 0.6458], ["O", 0.6024, 0.6785, 0.876], ["O", 0.6623, 0.9277, 0.3625], ["O", 0.1099, 0.8953, 0.8409], ["O", 0.1096, 0.1967, 0.2891], ["O", 0.6433, 0.6606, 0.6974], ["O", 0.1167, 0.787, 0.6676], ["Zr", 0.1559, 0.3517, 0.8009], ["Zr", 0.4806, 0.8841, 0.7768], ["O", 0.4435, 0.8627, 0.4824], ["N", 0.7727, 0.4914, 0.5567], ["O", 0.5734, 0.7458, 0.4327], ["N", 0.5308, 0.8285, 0.6945], ["Zr", 0.2996, 0.993, 0.7159], ["Zr", 0.3573, 0.1455, 0.3951], ["O", 0.2304, 0.2169, 0.4282], ["N", 0.2126, 0.0938, 0.751], ["O", 0.7941, 0.7921, 0.7858], ["Zr", 0.6005, 0.3623, 0.5098], ["O", 0.3111, 0.4052, 0.7479], ["Zr", 0.716, 0.8637, 0.8462], ["Zr", 0.562, 0.7697, 0.5137], ["Zr", 0.6882, 0.8411, 0.294], ["O", 0.2381, 0.712, 0.4219], ["Zr", 0.0184, 0.889, 0.6341], ["Zr", 0.2329, 0.6747, 0.5014], ["N", 0.9439, 0.6453, 0.4599], ["N", 0.402, 0.4614, 0.6468], ["O", 0.2771, 0.0391, 0.5527], ["O", 0.9412, 0.6534, 0.756], ["Zr", 0.1878, 0.564, 0.3491], ["Zr", 0.2305, 0.7164, 0.622], ["O", 0.8817, 0.8809, 0.2798], ["N", 0.9223, 0.9646, 0.8772], ["O", 0.2719, 0.4276, 0.8633], ["O", 0.988, 0.1088, 0.4743], ["Zr", 0.6404, 0.2687, 0.7208], ["O", 0.7324, 0.3079, 0.4671], ["Zr", 0.336, 0.4745, 0.5726], ["O", 0.182, 0.9523, 0.4525], ["O", 0.7247, 0.0376, 0.4709], ["Zr", 0.8069, 0.9448, 0.4221], ["O", 0.0835, 0.2522, 0.6743], ["Zr", 0.7451, 0.588, 0.7509], ["O", 0.5022, 0.0709, 0.7491], ["Zr", 0.5782, 0.9606, 0.6306], ["O", 0.5633, 0.1452, 0.5472], ["O", 0.4939, 0.3445, 0.5782], ["O", 0.6448, 0.4004, 0.7785], ["O", 0.401, 0.7596, 0.5748], ["O", 0.1, 0.6909, 0.5578], ["O", 0.0169, 0.1509, 0.8015], ["O", 0.0524, 0.3778, 0.3965], ["Zr", 0.8729, 0.0626, 0.5404], ["Zr", 0.0317, 0.0118, 0.326], ["Zr", 0.4176, 0.6004, 0.7062], ["O", 0.4709, 0.0297, 0.4], ["O", 0.4427, 0.1938, 0.4685], ["O", 0.6395, 0.5334, 0.4653], ["Zr", 0.8265, 0.6747, 0.5144], ["O", 0.1815, 0.5211, 0.5787], ["Zr", 0.1105, 0.6404, 0.7418], ["O", 0.5298, 0.8714, 0.8537], ["O", 0.5557, 0.6127, 0.5588], ["O", 0.2404, 0.6122, 0.6855], ["Zr", 0.9276, 0.2521, 0.3247], ["O", 0.0849, 0.4292, 0.293], ["H", 0.1668, 0.282, 0.2702], ["H", 0.7804, 0.0957, 0.2378], ["H", 0.4608, 0.762, 0.2307], ["H", 0.5904, 0.7763, 0.1938], ["H", 0.177, 0.8733, 0.8251], ["H", 0.9779, 0.0667, 0.8882], ["H", 0.9528, 0.9088, 0.9], ["H", 0.2595, 0.7662, 0.8959]]}, "structure_after_r2scan": {"lattice_angstrom": [[11.0, 0.0, 0.0], [-5.5, 9.526, 0.0], [0.0, 0.0, 25.466]], "sites_fractional": [["Mo", 0.1129, 0.6556, 0.054], ["S", 0.7796, 0.3226, 0.9927], ["S", 0.7792, 0.3226, 0.1154], ["Mo", 0.2798, 0.99, 0.055], ["S", 0.9466, 0.656, 0.9925], ["S", 0.9462, 0.6554, 0.1154], ["Mo", 0.1125, 0.1553, 0.0544], ["S", 0.7793, 0.8217, 0.9931], ["S", 0.7791, 0.8215, 0.1152], ["Mo", 0.2776, 0.4877, 0.0533], ["S", 0.9462, 0.1558, 0.993], ["S", 0.9454, 0.1553, 0.1157], ["Mo", 0.446, 0.8229, 0.0535], ["S", 0.111, 0.4883, 0.9924], ["S", 0.1129, 0.4889, 0.1153], ["Mo", 0.4463, 0.3227, 0.0541], ["S", 0.1136, 0.9892, 0.9932], ["S", 0.1123, 0.989, 0.116], ["Mo", 0.6123, 0.6549, 0.0536], ["S", 0.2787, 0.3208, 0.9926], ["S", 0.2793, 0.3227, 0.1153], ["Mo", 0.7791, 0.9887, 0.0541], ["S", 0.4451, 0.6549, 0.992], ["S", 0.4439, 0.6542, 0.114], ["Mo", 0.6129, 0.1559, 0.054], ["S", 0.2789, 0.8249, 0.9936], ["S", 0.28, 0.8222, 0.1156], ["Mo", 0.7794, 0.4893, 0.0539], ["S", 0.4458, 0.1557, 0.9929], ["S", 0.4473, 0.157, 0.1157], ["Mo", 0.9465, 0.8222, 0.0543], ["S", 0.6126, 0.4886, 0.9923], ["S", 0.613, 0.4896, 0.1153], ["Mo", 0.9459, 0.3224, 0.0543], ["S", 0.6133, 0.9896, 0.9923], ["S", 0.6124, 0.9892, 0.1151], ["O", 0.3816, 0.9375, 0.6405], ["O", 0.0393, 0.6089, 0.3634], ["O", 0.4304, 0.6627, 0.7839], ["O", 0.71, 0.9602, 0.7753], ["O", 0.4903, 0.3379, 0.3663], ["Zr", 0.4796, 0.845, 0.394], ["Zr", 0.928, 0.4516, 0.423], ["Zr", 0.9036, 0.2418, 0.6591], ["N", 0.2767, 0.83, 0.7654], ["O", 0.9055, 0.2279, 0.5675], ["Zr", 0.7399, 0.8731, 0.7125], ["O", 0.3407, 0.5042, 0.3889], ["O", 0.9494, 0.0979, 0.3687], ["O", 0.6778, 0.9068, 0.5637], ["O", 0.7929, 0.8199, 0.495], ["Zr", 0.947, 0.4366, 0.5571], ["O", 0.4538, 0.2196, 0.683], ["Zr", 0.2641, 0.2492, 0.6902], ["O", 0.0728, 0.4752, 0.4844], ["O", 0.8403, 0.2775, 0.7261], ["Zr", 0.6502, 0.5377, 0.6224], ["O", 0.9523, 0.4375, 0.6324], ["Zr", 0.4026, 0.632, 0.865], ["O", 0.2216, 0.0005, 0.3484], ["O", 0.3513, 0.5711, 0.4919], ["Zr", 0.2115, 0.3813, 0.45], ["O", 0.8249, 0.3126, 0.3659], ["O", 0.8106, 0.1001, 0.2731], ["O", 0.3838, 0.7454, 0.3287], ["Zr", 0.0324, 0.9763, 0.7903], ["O", 0.0165, 0.9676, 0.5604], ["O", 0.6462, 0.6691, 0.3298], ["O", 0.834, 0.7347, 0.6107], ["O", 0.2335, 0.3045, 0.5272], ["Zr", 0.185, 0.0947, 0.5024], ["Zr", 0.5912, 0.0903, 0.4802], ["Zr", 0.5437, 0.5389, 0.3854], ["O", 0.9479, 0.8662, 0.3884], ["Zr", 0.0859, 0.7922, 0.4052], ["O", 0.9505, 0.9146, 0.706], ["O", 0.6545, 0.1612, 0.6472], ["O", 0.7202, 0.4668, 0.6805], ["O", 0.7946, 0.0172, 0.6521], ["O", 0.2659, 0.6816, 0.8938], ["Zr", 0.4392, 0.1391, 0.606], ["N", 0.5849, 0.8012, 0.2285], ["O", 0.1005, 0.4908, 0.7876], ["O", 0.221, 0.0634, 0.6456], ["O", 0.6002, 0.6747, 0.8787], ["O", 0.68, 0.9345, 0.3602], ["O", 0.1084, 0.8951, 0.8415], ["O", 0.128, 0.2163, 0.2966], ["O", 0.6402, 0.6508, 0.6987], ["O", 0.1154, 0.7794, 0.6686], ["Zr", 0.1546, 0.3498, 0.8012], ["Zr", 0.4873, 0.8839, 0.7753], ["O", 0.4629, 0.8604, 0.4806], ["N", 0.7954, 0.5185, 0.5551], ["O", 0.5904, 0.7487, 0.4278], ["N", 0.5319, 0.8238, 0.6917], ["Zr", 0.3139, 0.0018, 0.7176], ["Zr", 0.3827, 0.1495, 0.3972], ["O", 0.2594, 0.2297, 0.4322], ["N", 0.2185, 0.0953, 0.7514], ["O", 0.7915, 0.7816, 0.7864], ["Zr", 0.6283, 0.395, 0.5053], ["O", 0.3037, 0.401, 0.7457], ["Zr", 0.7163, 0.8561, 0.8456], ["Zr", 0.5721, 0.7529, 0.5093], ["Zr", 0.7136, 0.8563, 0.2916], ["O", 0.2539, 0.7206, 0.4213], ["Zr", 0.0251, 0.8882, 0.64], ["Zr", 0.247, 0.6863, 0.5017], ["N", 0.961, 0.6528, 0.4592], ["N", 0.4015, 0.4537, 0.6453], ["O", 0.2987, 0.0618, 0.5508], ["O", 0.9483, 0.6542, 0.7568], ["Zr", 0.2039, 0.5722, 0.3475], ["Zr", 0.233, 0.7203, 0.6214], ["O", 0.9085, 0.8984, 0.2781], ["N", 0.9184, 0.9642, 0.8785], ["O", 0.2728, 0.4253, 0.8629], ["O", 0.9953, 0.0876, 0.4738], ["Zr", 0.6548, 0.2687, 0.7211], ["O", 0.769, 0.3225, 0.4813], ["Zr", 0.3332, 0.478, 0.5736], ["O", 0.2068, 0.9624, 0.452], ["O", 0.7436, 0.0347, 0.4713], ["Zr", 0.8201, 0.9387, 0.4208], ["O", 0.0841, 0.24, 0.6688], ["Zr", 0.751, 0.5841, 0.7516], ["O", 0.5148, 0.0748, 0.7511], ["Zr", 0.5841, 0.9576, 0.6247], ["O", 0.5573, 0.0839, 0.5554], ["O", 0.5274, 0.3429, 0.5775], ["O", 0.6591, 0.3967, 0.7795], ["O", 0.4, 0.7541, 0.573], ["O", 0.1071, 0.7125, 0.5554], ["O", 0.0176, 0.1483, 0.8017], ["O", 0.0734, 0.3856, 0.3956], ["Zr", 0.877, 0.0417, 0.5398], ["Zr", 0.0549, 0.02, 0.3272], ["Zr", 0.4185, 0.5971, 0.7055], ["O", 0.4953, 0.0366, 0.4023], ["O", 0.4877, 0.2067, 0.4699], ["O", 0.6319, 0.5311, 0.4553], ["Zr", 0.8946, 0.7143, 0.5246], ["O", 0.1765, 0.5281, 0.5747], ["Zr", 0.1189, 0.6444, 0.7428], ["O", 0.5321, 0.8664, 0.852], ["O", 0.5508, 0.5963, 0.5577], ["O", 0.2382, 0.6083, 0.6833], ["Zr", 0.9451, 0.2583, 0.3257], ["O", 0.0908, 0.4385, 0.2929], ["H", 0.1897, 0.2791, 0.2703], ["H", 0.8077, 0.1136, 0.2358], ["H", 0.4842, 0.7804, 0.2314], ["H", 0.6019, 0.7753, 0.1922], ["H", 0.1713, 0.8659, 0.8268], ["H", 0.9732, 0.0676, 0.8877], ["H", 0.9559, 0.9131, 0.9006], ["H", 0.2797, 0.7743, 0.8986]]}, "definitions": "The barrier for holes is the channel's valence edge less the insulator's, and that for electrons is the insulator's conduction edge less the channel's. By our own rule, the glass's valence edge passes over one filled level for every 20 anions, which in oxides usually puts it 0.2 to 0.7 eV under the highest, and with nitrogen can put it further. Its conduction edge passes over up to as many empty levels that are spread over fewer than ten atoms.", "run_times": ["r²SCAN and HSE06 on the channel in our DFT code, 2 runs (3 to 12 atoms): 8 to 30 s each on 16 vCPUs (AMD EPYC, Intel Xeon).", "melt, quench and vibrations of the glass with PET-MAD, 6 runs (99 atoms): 1,173 to 2,043 s each on 4 vCPUs (AMD EPYC, Intel Xeon).", "r²SCAN relaxation of the glass in our DFT code, 6 runs (99 atoms): 108 to 392 s each on 16 vCPUs (AMD EPYC).", "levels of the glass in our DFT code, once with HSE06 and twice with dielectric-dependent PBE0, 6 runs (99 atoms): 217 to 528 s each on 16 vCPUs (AMD EPYC, Intel Xeon).", "melt and quench of the film with PET-MAD, 16 runs (122 atoms): 1,449 to 2,379 s each on 4 vCPUs (AMD EPYC).", "relaxation of the sheet on the film with PET-MAD and D3, 16 runs (158 atoms): 440 to 732 s each on 4 vCPUs (AMD EPYC).", "r²SCAN+rVV10 relaxation of the stack in our DFT code, 16 runs (158 atoms): 68 to 264 s each on 16 vCPUs (AMD EPYC, Intel Xeon)."]}